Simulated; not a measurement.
{"formula": "Rb2NaPaSe4", "space_group": "P2/m", "property": "Bader charges", "method": {"name": "r²SCAN+rVV10, with Bader's analysis of the density", "program": "our DFT code", "known_error": "In our tests on over 100 crystals, our DFT code's and VASP's mean charges of an element differed by 0.01 e in the median, and by about 0.3 e at most, in perchlorates, where our DFT code's match a calculation with all the electrons."}, "notes": ["A Bader charge is not an oxidation state: in a salt it's usually smaller, and in an alloy it also counts how the atoms share the space.", "Our own script averages the atoms' charges, and gives any maximum of the density on a bond between two like atoms of a non-metal or metalloid to those atoms.", "The values leave out spin–orbit coupling.", "The remaining notes are on the crystal's structure and ground state.", "Few compounds of Pa have been made, so a missing competing phase is likelier than usual.", "The gap in r²SCAN+rVV10 is typically 20 to 30% too narrow, by our tests.", "With spin–orbit coupling a gap in r²SCAN+rVV10 is usually too narrow, so it needn't be nearer the real one than the gap without."], "values": {"mean_charges_e": {"Rb": 0.79, "Na": 0.86, "Pa": 2.18, "Se": -1.15}, "mean_basin_volumes_Å3": {"Rb": 28.9, "Na": 9.7, "Pa": 20.5, "Se": 39.9}}, "structure": {"cell": {"a": 7.352, "b": 4.318, "c": 8.166, "beta": 107.24}, "sites": [["Rb", "1a", 0, 0, 0], ["Rb", "1e", 0.5, 0.5, 0], ["Na", "1f", 0, 0.5, 0.5], ["Pa", "1g", 0.5, 0, 0.5], ["Se", "2m", 0.264, 0, 0.6967], ["Se", "2n", 0.2855, 0.5, 0.3057]], "relaxed_in": "r²SCAN+rVV10", "starting_structure": "a calculated one from the Alexandria database"}, "ground_state": {"method": "r²SCAN+rVV10", "program": "our DFT code", "energy_above_hull_meV_per_atom": 19, "magnetic_order": "none"}, "run_times": {"this_property": ["Our DFT code, r²SCAN+rVV10 single point with Bader charges (8 atoms, 168 k-points): 51 s on 4 vCPUs (Intel Xeon)."]}}